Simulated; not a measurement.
{"formula": "KPbLaBr6", "space_group": "P-31c", "property": "spin–orbit splittings at the band edges", "method": {"name": "r²SCAN with spin–orbit coupling", "program": "dft", "known_error": "In our tests on 11 semiconductors with no atom heavier than tellurium, r²SCAN's split-off energies were typically 5% under the measured ones (in Carrier and Wei, arXiv:cond-mat/0403409), while its gaps are usually too narrow, and its spin splittings have had only one test against measurement (Sakano et al., arXiv:1205.3005)."}, "notes": ["The bands, and so the gap, were made self-consistent with spin–orbit coupling, with no atom moved.", "The crystal has an inversion, which with time reversal keeps every level twofold, so no band's spins are split.", "Coordinates of k are in the reciprocal axes of the conventional cell.", "The remaining notes are on the crystal's structure and ground state.", "Without spin–orbit coupling, the gap in r²SCAN+rVV10 of a halide of Tl or Pb is typically about 10% too narrow.", "With spin–orbit coupling a gap in r²SCAN+rVV10 is usually too narrow, so it needn't be nearer the real one than the gap without."], "values": {"r²SCAN_gap_without_the_coupling_eV": 4.09, "r²SCAN_gap_with_the_coupling_eV": 3.73, "valence_top_at": "near k = (0.37, −0.17, 0.08)", "conduction_bottom_at": "near k = (0.33, 0.33, 0.17)", "valence_spin_splitting_meV": 0, "valence_spin_splitting_coefficient_α_eV_Å": 0, "conduction_spin_splitting_meV": 0, "conduction_spin_splitting_coefficient_α_eV_Å": 0}, "structure": {"cell": {"a": 7.709, "c": 13.416}, "sites": [["K", "2b", 0, 0, 0], ["Pb", "2c", "1/3", "2/3", 0.25], ["La", "2d", "2/3", "1/3", 0.25], ["Br", "12i", 0.0075, 0.364, 0.6257]], "relaxed_in": "r²SCAN+rVV10", "starting_structure": "a calculated one from the Alexandria database"}, "ground_state": {"method": "r²SCAN+rVV10", "program": "dft", "energy_above_hull_meV_per_atom": 67, "magnetic_order": "none"}, "notes_on_the_results": {"notes": ["Without the coupling, neither edge is a threefold level that lies clear of the other bands, so no split-off energy is given."]}, "run_times": {"this_property": ["r²SCAN single point, 2 runs (18 atoms): 16 s (18 k-points) and 27 s (75 k-points) on 4 vCPUs (Intel Xeon).", "r²SCAN single point with band energies, 2 runs (18 atoms, 18 k-points): 13 s (bands at 30 k-points) and 21 s (bands at 32 k-points) on 16 vCPUs (Intel Xeon).", "r²SCAN+SOC single point with band energies (18 atoms, 18 k-points, with a search for the band edges over many further k-points): 16 s on 16 vCPUs (AMD EPYC).", "Together these used 16 vCPU-minutes."]}}